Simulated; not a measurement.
{"formula": "Zr4NbZn3", "space_group": "P4/mmm", "property": "electric field gradients and quadrupole couplings", "method": {"name": "r²SCAN", "program": "dft", "known_error": "In our tests on 74 crystals, 83 quadrupole couplings of various elements lay typically 10% from the measured ones, and within 25% four times in five, though small ones can be far off."}, "notes": ["The gradients are for atoms at rest. Vzz is the tensor's principal value of largest size. A coupling is the size of eQVzz/h, for the isotope's tabulated quadrupole moment Q (Stone, IAEA, INDC(NDS)-0833, 2021). A site's number counts its element's sites in the structure's order."], "caution": "Some of these results are doubtful; see the notes after them.", "structure": {"cell": {"a": 3.385, "c": 13.228}, "sites": [["Zr", "2g", 0, 0, 0.1281], ["Zr", "2g", 0, 0, 0.3766], ["Nb", "1c", 0.5, 0.5, 0], ["Zn", "1d", 0.5, 0.5, 0.5], ["Zn", "2h", 0.5, 0.5, 0.2528]], "relaxed_in": "r²SCAN", "starting_structure": "a calculated one from the Alexandria database"}, "values": {"sites": {"Zr1": {"Vzz_1e21_V_per_m2": 1.26, "asymmetry": 0.0, "isotope": "91Zr", "quadrupole_coupling_size_MHz": 5.36, "highest_NQR_line_MHz": 1.61}, "Zr2": {"Vzz_1e21_V_per_m2": 1.65, "asymmetry": 0.0, "isotope": "91Zr", "quadrupole_coupling_size_MHz": 7.0, "highest_NQR_line_MHz": 2.1}, "Nb": {"Vzz_1e21_V_per_m2": 6.55, "asymmetry": 0.0, "Vzz_axis": "along c", "isotope": "93Nb", "quadrupole_coupling_size_MHz": 50.7, "highest_NQR_line_MHz": 8.45}, "Zn1": {"Vzz_1e21_V_per_m2": -0.46, "asymmetry": 0.0, "isotope": "67Zn", "quadrupole_coupling_size_MHz": 1.36, "highest_NQR_line_MHz": 0.407}, "Zn2": {"Vzz_1e21_V_per_m2": -0.52, "asymmetry": 0.0, "isotope": "67Zn", "quadrupole_coupling_size_MHz": 1.55, "highest_NQR_line_MHz": 0.464}}}, "ground_state": {"method": "r²SCAN", "program": "dft", "energy_above_hull_meV_per_atom": 34, "magnetic_order": "none"}, "notes_on_the_results": {"notes": ["By Löwdin's projections, Nb's d orbitals hold 4.53 electrons, and dxy + dx²−y² − (dxz + dyz)/2 − dz² is −0.05, with z along the axis of Vzz. These counts move charge from anions to cations, so they compare only between sites with like neighbours, and to about 0.03 electron. A positive imbalance makes Vzz more positive, but uneven p orbitals, which aren't counted, often outweigh it.", "At Zr1, Zr2, Zn1 and Zn2, a coarser mesh of k-points may change the gradient by up to a quarter, or by 0.04 × 10²¹ V/m² where it is small."]}, "run_times": {"this_property": ["r²SCAN single point with electric field gradients (8 atoms, 2,592 k-points): 17 s on 16 vCPUs (AMD EPYC).", "r²SCAN single point with electric field gradients (8 atoms, 1,200 k-points): 19 s on 4 vCPUs (AMD EPYC).", "r²SCAN single point (8 atoms, 576 k-points): 13 s on 4 vCPUs (AMD EPYC).", "Together these used 6.7 vCPU-minutes."]}}